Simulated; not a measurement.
{"what": "the Si 2p and C 1s XPS lines at a defect", "defect": "a dangling bond on Si, backed by three C", "place": "0.8 Å into the 4H-SiC from interface 1, 4H-SiC(11-20) under SiO₂", "stack": "SiO₂ on 4H-SiC(11-20)", "series": ["XPS lines: the dangling bonds of one stack, in a stack of SiO₂ on 4H-SiC(11-20)"], "model": "The clean cell has 247 atoms and is 10.7 × 10.1 Å in the plane. It repeats 15 Å of 4H-SiC and 11 Å of amorphous SiO₂, with no vacuum. In the plane the 4H-SiC has r²SCAN's lattice constant (a = 3.078 Å). The film is one small, fully bonded network of about 2.2 g/cm³, which stands in for the glass. Interface 1 has seven Si–O, four C–Si and three C–O bonds to the film. Interface 2 has seven Si–O, five C–Si and two C–O bonds to the film. The cell is one of 48 networks that were annealed by switching bonds under a model of springs, with four H atoms on chosen sorts of site. The learned potential PET-MAD relaxed the lowest, and r²SCAN chose among eight for a low energy, a clean gap, a small field in the channel and a usual density. The cell was aged until 47 anneals and pushes with PET-MAD proposed nothing that r²SCAN put 0.01 eV lower. r²SCAN then relaxed its atoms and its period. A real interface has many local structures, and this is only one.", "method": "XPS binding energies by ΔSCF in VASP 6.6.1, with plane waves to 420 eV and PAW potentials, in the screened hybrid HSE06, the meta-GGA r²SCAN and the GGA PBEsol, each self-consistent. A binding energy is the total energy with one core electron taken from one atom, less the ground state's, with the atoms held. The valence electrons relax about the hole. The hole is spherical and has no spin, and the other core electrons are frozen, so there are no multiplets, spin–orbit splittings, satellites or widths. The structures were relaxed beforehand in our DFT code's HSE06. The runs have the one k-point (¼, ¼, ¼). The electron leaves the cell, and the hole's periodic images are removed by this study's own solution of Komsa and Pasquarello's model, with the layers' calculated optical permittivities. That leaves a lone hole at its nearest interface, with the thick layer on each side going on for ever, and with any layer of under 8.5 Å between them as it is. No layer has free carriers. The defect has the lowest form that a search found near its site, from starts that were built by rule or proposed by learned potentials. It's named as it was built, and its bonds show what it became. Only a few of the added and near atoms have a hole. Most near ones were picked for a bond to an added atom or for the largest change of their potential in our DFT code, so they aren't typical. Each charge has the spin that a search for lower electronic states found in our DFT code, and keeps it with the hole. Of the charges that stayed at the defect, those given are up to three that HSE06 has lowest as the Fermi level crosses the gap of 4H-SiC, with the one at its top, and the neutral one of a bare O vacancy. None under −4 was tried, and those over +4 only for some impurities and added protons. The defect's own images are removed by that model too, with static permittivities, and its cell is lined up with the clean stack at the far atoms. The PAW files are C, H, O and Si_GW. VASP's warning from BRMIX comes once, as a charged cell's run starts from neutral atoms' densities, and is harmless there. Where mixing didn't settle, a run went on by direct minimisation, and any error from FEXCP is that first try's.", "known_errors": "Against measurements, this study's HSE06 values (r²SCAN's at metals) were off on average by 0.32 eV (28.4%) in 55 shifts of atoms at interfaces or defects (with the right sign in 50 of the 51 of 0.3 eV or more), 0.33 eV (12.1%) in 16 shifts between layers (with the right sign in 16 of the 16 of 0.3 eV or more) and 0.42 eV (42% of a typical shift of 1 eV) in 38 lines counted from another element's or from a metal's Fermi level. Our marks are 25% with nine right signs in ten for each of the first two groups, and 0.5 eV for the third. By those, the first misses. Without GeO₂'s values, whose miss led us to change Ge's PAW file, the first group was 0.29 eV (26.6%) off, and the first misses. 49 more measured values have no calculated one. A measured peak's assignment to a bonding is itself often inferred, and some were measured on another shell, as Ga's and Ge's 3d. Of the shifts in the first two groups, Si's 36 were 0.20 eV (10.8%) off. As a test of the frozen core, HSE06's shifts between gas molecules were set against all-electron ΔSCF in PySCF: Si 2p was, on average over 5 shifts, 0.26 eV (12%) too large; C 1s was, on average over 6 shifts, 0.09 eV (2%) off, mostly too large. In r²SCAN, a cell of twice the area moved six shifts in three clean stacks by up to 0.04 eV (4% of a shift of 1 eV), and a 4 × 4 mesh of k-points by up to 0.01. A shift between two layers includes this model's interface dipole. Its error can only be judged from the band offsets, which have the functional's own error too. Over this study's defects the size checks average 0.02, 0.03 and 0.07 eV at charges 0, ±1 and ±2 (about 9, 3 and 6% of the initial-state changes), though far-reaching forms have none. At ±3 and ±4, where few have one, the correction for the defect's images averages 0.4 eV (25%). No higher charge has one, so those are the least sure. ", "notes": ["An unpaired electron splits the lines of the atoms that it lies on, and the values are of the mean.", "No value is given where the hole pulls an empty level under the filled ones, and draws electrons into it, which sudden photoemission need not do. That is so in r²SCAN and PBEsol for Si149 in charge +1 and Si149 in charge 0.", "No value is given where it wasn't run, as r²SCAN's hole had drawn electrons into an empty level. That is so in HSE06 for Si149 in charge 0."], "conventions": "A shift is positive where the binding energy is higher, and counts from a layer's mean line in the clean stack: Si 2p and C 1s from that of the 4H-SiC. A mean line is that of the layer's regular inner atoms, with their mean initial state and the mean screening of up to three of them. A shift's initial-state part is that of the core's Kohn–Sham level in the ground state, and its final-state part is the rest, which comes from how the hole is screened. Each binding energy is calculated as a difference from the same line in a gas, and put on an absolute scale by the measured Si 2p at 107.3 eV in SiH₄ (as given in Ozaki, arXiv:1607.05544, 2016) and C 1s at 290.91 eV in CH₄ (as given in Huang, J. Chem. Theory Comput., 20, 7990, 2024). A shift uses no measured value. The valence edge of 4H-SiC is its bulk's, at the layer's middle in the clean stack, in each functional's own bands, and a crystal's includes spin–orbit coupling. Its distance from this cell's last filled level is our DFT code's, with r²SCAN's for PBEsol. A measurement from the Fermi level is higher by that level's height over the edge. An IAO charge is an atom's charge in our DFT code's intrinsic atomic orbitals, in HSE06, without the hole. Atoms keep their numbers in the clean stack. A depth counts from the plane that divides two layers, which an interface's own atoms can lie on either side of. Both interfaces are 4H-SiC(11-20) under SiO₂. Added atoms follow the last. A change is an atom's binding energy with the defect, less its own in the clean stack. Places in Å count from the defect's centre, with z across the layers. A size check is what a cell of twice the area, relaxed again, would add to a line's initial-state part, going by the potential at that atom in our DFT code's HSE06. The values don't include it.", "mean_lines_of_the_clean_stack": [{"line": "Si 2p", "layer": "4H-SiC", "inner_atoms": 48, "of_which_a_hole_counts_in_the_mean": 1, "shift_eV": "the zero", "Si 2p binding energy from the valence edge of 4H-SiC, eV": {"HSE06": 99.23, "r²SCAN": 99.61, "PBEsol": 99.81}, "standard_deviation_of_their_initial_state_shifts_in_PBEsol_eV": 0.04, "slope_of_the_layer's_initial_state_shifts_along_z_in_PBEsol_eV_per_nm": -0.04, "part of the line that is screening by the other layers, in the continuum model, eV": 0.04}, {"line": "C 1s", "layer": "4H-SiC", "inner_atoms": 48, "of_which_a_hole_counts_in_the_mean": 1, "shift_eV": "the zero", "C 1s binding energy from the valence edge of 4H-SiC, eV": {"HSE06": 281.5, "r²SCAN": 281.83, "PBEsol": 282.27}, "standard_deviation_of_their_initial_state_shifts_in_PBEsol_eV": 0.05, "slope_of_the_layer's_initial_state_shifts_along_z_in_PBEsol_eV_per_nm": -0.04, "part of the line that is screening by the other layers, in the continuum model, eV": 0.04}, {"line": "Si 2p", "layer": "amorphous SiO₂", "inner_atoms": 14, "of_which_a_hole_counts_in_the_mean": 3, "shift_eV": {"HSE06": 2.46, "r²SCAN": 2.53, "PBEsol": 2.36}, "Si 2p binding energy from the valence edge of 4H-SiC, eV": {"HSE06": 101.69, "r²SCAN": 102.14, "PBEsol": 102.17}, "standard_deviation_of_their_initial_state_shifts_in_PBEsol_eV": 0.17, "slope_of_the_layer's_initial_state_shifts_along_z_in_PBEsol_eV_per_nm": -0.17, "part of the line that is screening by the other layers, in the continuum model, eV": -0.17}], "the_same_atoms_in_the_clean_stack": [{"atom": "Si149", "place": "0.8 Å into the 4H-SiC from interface 1", "bonds_angstrom": {"H162": 1.476, "C136": 1.823, "C156": 1.875, "C150": 1.915}, "iao_charge": 0.92, "Si 2p shift, eV": {"HSE06": -0.33, "r²SCAN": -0.31, "PBEsol": -0.3}, "parts_of_PBEsol's_shift_eV": {"initial_state": -0.54, "final_state": 0.24}}, {"atom": "C136", "place": "2.3 Å into the 4H-SiC from interface 1", "bonds_angstrom": {"Si149": 1.823, "Si129": 1.857, "Si117": 1.863, "Si135": 1.881}, "iao_charge": -1.1, "C 1s shift, eV": {"HSE06": -0.19, "r²SCAN": -0.18, "PBEsol": -0.19}, "parts_of_PBEsol's_shift_eV": {"initial_state": -0.34, "final_state": 0.15}}], "with_the_defect": [{"charge": "+1", "net_spin_moment_mu_B": 0, "Fermi levels at which our DFT code's HSE06 has it lowest of the charges that stayed at the defect, in eV over the valence edge of 4H-SiC where that layer comes nearest, in a gap of 3.13 eV": [0.0, 1.57], "place": "1.1 Å into the 4H-SiC from interface 1", "atoms_with_a_hole": [{"atom": "Si149", "which": "0.0 Å from the defect's centre", "place": "1.1 Å into the 4H-SiC from interface 1", "bonds_angstrom": {"C136": 1.749, "C150": 1.815, "C156": 1.817}, "bond_angles_degrees": [108, 122, 126], "iao_charge": 1.19, "Si 2p shift, eV": {"HSE06": 1.24}, "change_eV": {"HSE06": 1.56}, "size_check_eV": -0.01}, {"atom": "C136", "which": "1.7 Å from the defect's centre", "place": "2.3 Å into the 4H-SiC from interface 1", "bonds_angstrom": {"Si149": 1.749, "Si129": 1.873, "Si135": 1.897, "Si117": 1.934}, "iao_charge": -1.08, "C 1s shift, eV": {"HSE06": 0.98, "r²SCAN": 0.96, "PBEsol": 0.88}, "parts_of_PBEsol's_shift_eV": {"initial_state": 0.83, "final_state": 0.05}, "change_eV": {"HSE06": 1.17, "r²SCAN": 1.14, "PBEsol": 1.06}, "parts_of_PBEsol's_change_eV": {"initial_state": 1.18, "final_state": -0.12}, "size_check_eV": -0.02}], "near_atoms_angstrom": {"Si149": [0.0, 0.0, 0.0], "C136": [-1.01, -0.73, -1.22], "C150": [0.0, 1.75, 0.47], "C156": [1.61, -0.71, 0.45], "O206": [1.74, -0.07, 1.74], "Si181": [1.28, 1.52, 1.88], "Si117": [-0.04, -0.06, -2.76], "Si131": [0.9, 2.44, -1.18], "Si137": [2.63, -0.05, -1.13], "Si129": [-2.74, -0.01, -1.08], "Si135": [-0.95, -2.62, -1.17], "Si155": [1.72, -2.62, 0.42], "Si145": [-1.76, 2.6, 0.45], "C118": [-0.03, 1.82, -2.68], "C124": [1.72, -0.68, -2.66], "C154": [-0.01, -3.3, 0.32], "C138": [2.66, 1.83, -1.13]}, "PBEsol's initial-state changes of the near atoms' lines, with no hole, eV": {"Si149 2p": 1.75, "C136 1s": 1.18, "C150 1s": 1.14, "C156 1s": 1.17, "O206 1s": 0.74, "Si181 2p": 0.68, "Si117 2p": 0.82, "Si131 2p": 0.77, "Si137 2p": 0.73, "Si129 2p": 0.56, "Si135 2p": 0.53, "Si155 2p": 0.59, "Si145 2p": 0.6, "C118 1s": 0.6, "C124 1s": 0.59, "C154 1s": 0.45, "C138 1s": 0.56}}, {"charge": "0", "net_spin_moment_mu_B": 1, "hirshfeld_spins_in_dft's_HSE06": {"Si149": 0.56}, "Fermi levels at which our DFT code's HSE06 has it lowest of the charges that stayed at the defect, in eV over the valence edge of 4H-SiC where that layer comes nearest, in a gap of 3.13 eV": [1.58, 2.82], "place": "0.8 Å into the 4H-SiC from interface 1", "atoms_with_a_hole": [{"atom": "Si149", "which": "0.0 Å from the defect's centre", "place": "0.8 Å into the 4H-SiC from interface 1", "bonds_angstrom": {"C136": 1.823, "C156": 1.879, "C150": 1.916}, "bond_angles_degrees": [102, 114, 116], "iao_charge": 0.81, "size_check_eV": 0.0}, {"atom": "C136", "which": "1.8 Å from the defect's centre", "place": "2.3 Å into the 4H-SiC from interface 1", "bonds_angstrom": {"Si149": 1.823, "Si129": 1.856, "Si117": 1.864, "Si135": 1.88}, "iao_charge": -1.09, "C 1s shift, eV": {"HSE06": -0.15, "r²SCAN": -0.15, "PBEsol": -0.13}, "parts_of_PBEsol's_shift_eV": {"initial_state": -0.21, "final_state": 0.08}, "change_eV": {"HSE06": 0.04, "r²SCAN": 0.04, "PBEsol": 0.05}, "parts_of_PBEsol's_change_eV": {"initial_state": 0.13, "final_state": -0.08}, "size_check_eV": 0.0}], "near_atoms_angstrom": {"Si149": [0.0, 0.0, 0.0], "C136": [-0.84, -0.58, -1.51], "C156": [1.79, -0.56, 0.16], "C150": [0.16, 1.9, 0.18], "O206": [1.93, 0.09, 1.45], "Si181": [1.43, 1.67, 1.58], "Si129": [-2.55, 0.12, -1.35], "Si135": [-0.8, -2.46, -1.43], "Si117": [0.11, 0.07, -2.98], "Si137": [2.76, 0.08, -1.37], "Si131": [1.04, 2.55, -1.41], "Si155": [1.88, -2.46, 0.16], "Si145": [-1.57, 2.73, 0.19], "C154": [0.15, -3.16, 0.07], "C130": [-2.48, 2.02, -1.36], "O241": [-0.52, -3.18, 1.37], "C124": [1.88, -0.54, -2.93]}, "PBEsol's initial-state changes of the near atoms' lines, with no hole, eV": {"Si149 2p": 0.25, "C136 1s": 0.13, "C156 1s": 0.12, "C150 1s": 0.13, "O206 1s": -0.03, "Si181 2p": 0.01, "Si129 2p": 0.0, "Si135 2p": 0.0, "Si117 2p": 0.03, "Si137 2p": 0.02, "Si131 2p": 0.03, "Si155 2p": -0.01, "Si145 2p": 0.01, "C154 1s": -0.01, "C130 1s": 0.02, "O241 1s": 0.01, "C124 1s": 0.01}}, {"charge": "−1", "net_spin_moment_mu_B": 0, "Fermi levels at which our DFT code's HSE06 has it lowest of the charges that stayed at the defect, in eV over the valence edge of 4H-SiC where that layer comes nearest, in a gap of 3.13 eV": [2.83, 3.13], "place": "0.6 Å into the 4H-SiC from interface 1", "atoms_with_a_hole": [{"atom": "Si149", "which": "0.0 Å from the defect's centre", "place": "0.6 Å into the 4H-SiC from interface 1", "bonds_angstrom": {"C136": 1.914, "C156": 1.963, "C150": 2.067}, "bond_angles_degrees": [95, 105, 106], "iao_charge": 0.36, "Si 2p shift, eV": {"HSE06": -2.35, "r²SCAN": -2.34, "PBEsol": -2.06}, "parts_of_PBEsol's_shift_eV": {"initial_state": -1.88, "final_state": -0.18}, "change_eV": {"HSE06": -2.02, "r²SCAN": -2.04, "PBEsol": -1.76}, "parts_of_PBEsol's_change_eV": {"initial_state": -1.35, "final_state": -0.41}, "size_check_eV": 0.03}, {"atom": "C136", "which": "1.9 Å from the defect's centre", "place": "2.3 Å into the 4H-SiC from interface 1", "bonds_angstrom": {"Si117": 1.827, "Si129": 1.839, "Si135": 1.86, "Si149": 1.914}, "iao_charge": -1.09, "C 1s shift, eV": {"HSE06": -1.22, "r²SCAN": -1.19, "PBEsol": -1.1}, "parts_of_PBEsol's_shift_eV": {"initial_state": -1.14, "final_state": 0.04}, "change_eV": {"HSE06": -1.03, "r²SCAN": -1.0, "PBEsol": -0.91}, "parts_of_PBEsol's_change_eV": {"initial_state": -0.79, "final_state": -0.12}, "size_check_eV": 0.03}], "near_atoms_angstrom": {"Si149": [0.0, 0.0, 0.0], "C136": [-0.69, -0.44, -1.73], "C156": [1.91, -0.44, -0.06], "C150": [0.29, 2.05, -0.04], "O206": [2.13, 0.24, 1.2], "Si181": [1.54, 1.79, 1.33], "Si129": [-2.39, 0.24, -1.54], "Si135": [-0.67, -2.3, -1.62], "C154": [0.28, -3.03, -0.13], "Si155": [2.0, -2.31, -0.04], "Si145": [-1.42, 2.84, -0.02], "Si117": [0.23, 0.2, -3.16], "Si137": [2.87, 0.2, -1.57], "Si131": [1.15, 2.67, -1.59], "O241": [-0.36, -3.11, 1.19], "O205": [-3.11, -0.03, 1.37], "C148": [-3.37, -0.43, -0.02]}, "PBEsol's initial-state changes of the near atoms' lines, with no hole, eV": {"Si149 2p": -1.35, "C136 1s": -0.79, "C156 1s": -0.79, "C150 1s": -0.83, "O206 1s": -0.83, "Si181 2p": -0.66, "Si129 2p": -0.56, "Si135 2p": -0.54, "C154 1s": -0.5, "Si155 2p": -0.61, "Si145 2p": -0.57, "Si117 2p": -0.63, "Si137 2p": -0.58, "Si131 2p": -0.61, "O241 1s": -0.56, "O205 1s": -0.53, "C148 1s": -0.44}}], "agreement_of_the_functionals_on_the_changes": {"margin": 0.1, "all methods": {"on_each_atom's_sign": {"agree": 3, "disagree": 0, "too_close_to_tell": 1}, "on_each_pair's_order": {"agree": 6, "disagree": 0}}, "r²SCAN against HSE06": {"on_each_atom's_sign": {"agree": 3, "disagree": 0, "too_close_to_tell": 1}, "on_each_pair's_order": {"agree": 6, "disagree": 0}, "mean_difference": -0.005, "mean_absolute_difference_as_percent_of_the_mean_size": 1.9, "mean_absolute_difference_in_changes_between_atoms_as_percent_of_their_mean_size": 1.9}, "PBEsol against HSE06": {"on_each_atom's_sign": {"agree": 3, "disagree": 0, "too_close_to_tell": 1}, "on_each_pair's_order": {"agree": 6, "disagree": 0}, "mean_difference": 0.07, "mean_absolute_difference_as_percent_of_the_mean_size": 11.7, "mean_absolute_difference_in_changes_between_atoms_as_percent_of_their_mean_size": 11.5}}, "median minutes for one hole on 32 CPUs, with each functional starting from the last one's orbitals": {"PBEsol": 2.6, "r²SCAN": 3.5, "HSE06": 15.1}, "run_times": ["single points of the ground state in VASP, in PBEsol, then r²SCAN, then HSE06, 4 runs (246 to 247 atoms): 1,082 to 3,282 s each on 32 vCPUs (AMD EPYC, Intel Xeon).", "single points with a core hole in VASP, in PBEsol, then r²SCAN, then HSE06, 12 runs (246 to 247 atoms): 946 to 2,649 s each on 32 vCPUs (AMD EPYC).", "single points with a core hole in VASP, in PBEsol, then r²SCAN, 2 runs (246 atoms): 686 to 848 s each on 32 vCPUs (AMD EPYC, Intel Xeon).", "single points with a core hole and no empty bands in VASP, from PBEsol's ground state, in PBEsol, then r²SCAN (246 atoms): 766 s on 32 vCPUs (AMD EPYC)."]}